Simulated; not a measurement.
{"formula": "Rb4La3PaTe8", "space_group": "R-3m", "property": "orbital make-up of the electronic states", "method": {"name": "r²SCAN+rVV10, with Löwdin's projections of the states", "program": "our DFT code", "known_error": "In our tests on 61 crystals, our DFT code and VASP agreed within 0.05 eV on a centre and 1 point on a share nine times in ten, but another choice of orbitals often changes a share by 10 to 60% of itself, and typically moves a centre by 0.1 eV, or by 0.3 for an early metal's d and 0.7 for a metal's p."}, "notes": ["Our DFT code projects the states on free atoms' orbitals, made orthogonal by Löwdin's method, and our own script averages over energy, so counts and shares are approximate.", "A shell's centre is the mean energy of the middle 80% of its filled states, over all its element's atoms, and its marks are the means around their 10% and 90% points. Its count includes its share of the bonds, so a formally empty shell has one too.", "Energies are from the Fermi level, and states are counted down to −12 eV, or −17 for Rb 4p, La 5d, Pa 6d, Te 5s and Te 5p. A shell may have gaps between its marks, so its centre is a mean and needn't be a level. Weight in a distant band can pull a mark far out, and the centre too.", "In reality the 5f states of Pa are much changed by spin–orbit coupling and by correlation, which are left out, so their figures are only a rough guide.", "Densities of states are of both spins, and are converged to about 5%, except beside narrow peaks and in dips. Those at the Fermi level are averaged over about 0.1 eV, so beside a steep edge they take in its tail.", "The empty d shell of Rb isn't projected on, though those of Ca, Sr and Ba are. So the other atoms' figures take in part of that weight, and can read up to about a fifth higher than they would beside one of those three.", "The rest of the states lies in shells that aren't named, such as most elements' outer s, or in no orbital, as between the atoms. Most metals' empty p shells aren't projected on, so their neighbours' counts and shares take in part of that weight.", "The d shells of La and Pa are wide enough to take in part of the neighbours' states, so their weight in the filled states and at the Fermi level can be too high.", "The f shell of La is empty in the free atom, so its count is mixed in from other states, and its weight in the filled states and at the Fermi level depends much on the projection.", "These states are calculated without spin–orbit coupling, which would split Rb 4p and Te 5p.", "The remaining notes are on the crystal's structure and ground state.", "Few compounds of Pa have been made, so a missing competing phase is likelier than usual.", "A partly filled 5f shell has several states in r²SCAN, and a calculation can end in one that is up to 0.1 eV per atom above the lowest, with another gap and another ranking of the magnetic orders. In our tests, r²SCAN's volumes for metals with moments on uranium, plutonium or americium ran from 6% too small to 15% too large.", "The ground state's moments on protactinium are the spins alone, without the orbital moments that spin–orbit coupling brings. The real moments on protactinium, and their order, may be quite different, and in many such metals they vanish.", "r²SCAN+rVV10 can give a metal moments that are too large, or that the real one lacks, and can choose the wrong order."], "caution": "The crystal's structure or ground state is in some doubt; see the notes after the results.", "structure": {"cell": {"a": 9.344, "c": 25.3}, "sites": [["Rb", "3a", 0, 0, 0], ["Rb", "9e", 0.5, 0, 0], ["La", "9d", 0.5, 0, 0.5], ["Pa", "3b", 0, 0, 0.5], ["Te", "6c", 0, 0, 0.2373], ["Te", "18h", 0.1634, 0.8366, 0.5698]], "relaxed_in": "r²SCAN+rVV10", "starting_structure": "a calculated one from the Alexandria database"}, "values": {"filled_shells": {"Rb 4p": {"electrons_per_atom": 6.0, "centre_eV": -12.72, "lower_mark_eV": -12.9, "upper_mark_eV": -12.3}, "La 5d": {"electrons_per_atom": 1.8, "centre_eV": null, "lower_mark_eV": null, "upper_mark_eV": -2.3}, "La 4f": {"electrons_per_atom": 0.2, "centre_eV": -2.68, "lower_mark_eV": -4.6, "upper_mark_eV": -2.0}, "Pa 6d": {"electrons_per_atom": 2.2, "centre_eV": null, "lower_mark_eV": null, "upper_mark_eV": -2.8}, "Pa 5f": {"electrons_per_atom": 2.0, "centre_eV": -0.69, "lower_mark_eV": -2.9, "upper_mark_eV": -0.1}, "Te 5s": {"electrons_per_atom": 1.7, "centre_eV": -11.57, "lower_mark_eV": -12.2, "upper_mark_eV": -11.3}, "Te 5p": {"electrons_per_atom": 4.7, "centre_eV": -3.22, "lower_mark_eV": -4.1, "upper_mark_eV": -2.5}}, "states_at_the_fermi_level_per_eV_per_atom": 0.34, "mean_states_per_eV_per_atom_in_ranges_from_the_fermi_level": {"−1.5 to 0 eV": 0.083, "−0.3 to 0 eV": 0.21, "0 to 0.3 eV": 0.4, "0 to 1.5 eV": 2.31}, "shares_at_the_fermi_level_percent": {"Pa 5f": 39, "La 5d": 32, "Pa 6d": 11, "Te 5p": 6, "La 4f": 2, "the rest": 9}, "states_at_the_fermi_level_per_eV_per_atom_of_its_element": {"La 5d": 0.59, "La 4f": 0.039, "Pa 6d": 0.61, "Pa 5f": 2.17, "Te 5s": 0.003, "Te 5p": 0.039}}, "ground_state": {"method": "r²SCAN+rVV10", "program": "our DFT code", "energy_above_hull_meV_per_atom": 13, "magnetic_order": "antiferromagnetic"}, "notes_on_the_results": {"notes": ["Part of La 5d lies far down, among the s bands, which pull its lower mark down to −9.7 eV, and can pull its centre too, which comes out at −3.84 eV, so neither is given as a value.", "Part of Pa 6d lies far down, among the s bands, which pull its lower mark down to −11.3 eV, and can pull its centre too, which comes out at −4.35 eV, so neither is given as a value.", "Within 1.5 eV of the Fermi level the density of states, per eV and atom and averaged over about 0.1 eV, is highest (7.83) at +1.15 eV. It stays above half of that from +1.02 to +1.33 eV. Unaveraged, it is under 0.002, as in a gap or a very light band, from about −2.03 to −0.38 eV.", "The remaining notes are on the crystal's structure and ground state.", "The ground state's Fermi level lies about 0.4 eV above a gap of about 1.7 eV, with 4 electrons between them for every 32 atoms. DFT can miss strong correlation in the 5f bands of protactinium, so the real states at the Fermi level may be quite different.", "Spin–orbit coupling takes the ground state's density of states at the Fermi level from 0.34 to 0.42 per eV per atom."]}, "run_times": {"this_property": ["Our DFT code, r²SCAN+rVV10 single point with density of states (32 atoms, 75 k-points, 320-point k-mesh for the density of states, spin-polarised): 37 min on 16 vCPUs (Intel Xeon)."]}}